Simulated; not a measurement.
{"step": "Al(CH3)3* → Al(CH3)2* + CH3*", "covered_by": "PF3*, 2 in the cell, or 2.1 a nm²", "face": "NiAl(110)", "about": "Part of a network of reactions for the thermal atomic layer deposition of NiAl on itself. The slab was cut from the crystal at rev-vdW-DF2's lattice (a = 2.881 Å), and is 6.2 Å thick, with its lowest 50% of atoms held and Al and Ni outermost. In rev-vdW-DF2 it had the lowest surface energy of 8 endings of 5 low-index faces that aren't polar, each in its smallest cell, at chemical potentials midway between those of the film's equilibria with its two neighbouring solids. In rev-vdW-DF2's tests of this slab with Cl, CO and an adatom, a finer k-mesh than the energies' moved an energy of adsorption by up to 0.02 eV (1.2%), a wider cell (where the site was the same) by 0.01 eV (1.1%), and more held layers by 0.04 eV (2.9%), where the percentages are of those energies' mean size.", "method": "Plane-wave PAW DFT in our DFT code. rev-vdW-DF2 made the structures and vibrations, from starts that learned potentials proposed, and r²SCAN+rVV10, optB88-vdW and RPBE are single points on those structures. optB88-vdW is close kin to rev-vdW-DF2, so their agreement shows little. RPBE has no dispersion, so it binds large fragments too weakly, to the slab and to each other. A star marks what is adsorbed. Energies are electronic, with no zero-point energy unless they say so. PET-MAD ran with D3 dispersion. The slab is Al32Ni32, with its lowest 32 atoms held, in a cell of 0.94 nm² by 22.5 Å, with a dipole correction. Its k-mesh is 2×2 shifted for structures and 3×3 for energies, which are extrapolated from a Gaussian smearing of 0.2 eV. Each energy had a search for lower electronic states. rev-vdW-DF2's also tested for a magnet, and the other methods have spin only where it found one. In a bond or a structure the slab's atoms are marked (s) and the layer's (l), and z is from the slab's highest atom under the layer alone. Atoms count as bonded within 1.22 times the sum of their covalent radii plus 0.1 Å, and hollows of different stacking aren't told apart. Wavenumbers are with the slab held still, so by the reduced mass the stretch of a bond to one of its atoms is too low, by up to about half where that atom is much the lighter. The layer is held still too, so the stretch of a heavy atom's bond to one of its light atoms can be several times too low. The layer's copies are spectators, and whatever the equation names is added to them. Every structure has that same count, which stay whole on the slab but are arranged anew, and its energy is taken against the layer alone, as its own search arranged it, which needn't be the lowest way. What is added can squeeze the spectators into the rest of a small cell, which can cost more than on a wide face at this coverage. Only a metal atom that is added, bare or in a complex, may bond to spectators, and not if one of its ligands is their like. Any other bond to one counts as another species, and so as another step. Whether such a layer would form, or last at a process's temperature, isn't tested here. Each reactant and product is at its lowest found, in a cell of its own with the whole layer. But Al(CH3)3* was sought by landing the free molecule, so a lower form may lie behind a barrier. A path may pass through such a form, and the values still count from the given one.", "the_layer_alone_in_rev-vdW-DF2": {"copies_by_their_bonds": {"P to 1 Ni": 2}}, "search": "The learned potential PET-MAD began 18 scans and 40 guesses with the bonds half made, tried tops in 64 further arrangements of the spectators, and refined the lowest. DFT tried 3 of its lowest paths, and a lower one may exist. Moves between sites, of the spectators too, are taken to be faster than the step.", "known_errors": ["Against 15 barriers of small molecules on Ru, Rh, Ir and NiAl, derived from measurements (three are those of functionals that match molecular beams, one of them RPBE), the mean absolute error was 0.41 eV (46% of the mean size) in rev-vdW-DF2, 0.50 (55%) in r²SCAN+rVV10, 0.35 (39%) in optB88-vdW and 0.16 (18%) in RPBE. On average rev-vdW-DF2 put the 7 from the gas 0.56 eV (77%) too low, the 5 splittings on the surface 0.29 eV (31%) too low and the 3 recombinations 0.28 eV (22%) too high. In rev-vdW-DF2, 29 differences between them of over 0.2 eV (0.87 on average) were 58% off, and 86% had the right sign. So rev-vdW-DF2 missed our pass mark (0.2 eV and 25%, with differences under 50% off and 85% right in sign). RPBE met it. Trends between faces are barely tested. No measured case had a halogen, a precursor or a large ligand, or was on Mo or a silicide.", "In all 26 whole reactions that were checked against tabulated enthalpies (of metal halides, carbonyls and RuO₄), all four methods put the way from the gaseous precursor to the film too far uphill, by a mean 1.6 to 1.9 eV a molecule (47% to 57% of the mean size). Their spread doesn't show this error, and how it's shared among the steps is unknown.", "That check is of clean faces. Among spectators only two values were checked, water's binding among O on Ru and CO's barrier to burning among O on Rh (with 0.44 of a layer, against the measured 0.5), and the mean absolute error was 0.18 eV (20% of the mean size) in rev-vdW-DF2, 0.33 (37%) in r²SCAN+rVV10, 0.18 (21%) in optB88-vdW and 0.27 (30%) in RPBE. These are too few for a pass.", "A lower arrangement may exist. A fragment that is no step's reactant has seldom had such a start.", "Of 161 random states and tops on covered faces, a search twice as long from another seed found one lower by over 0.1 eV for 29 (18%), by 1.12 eV at most, and only a higher one for 25. It found one for 1 of the 2 that had none.", "In 14 random cases with no spin in the narrower cells, VASP's r²SCAN+rVV10 gave the saddles' heights over their two ends within 0.008 eV of this program's on average (1.0% of their mean size), and 0.04 eV at worst."], "outcome": "The top is a saddle that was converged on DFT's forces, with a negative curvature along its mode. DFT relaxations from its two sides gave the structures before and after it. Those could stop at 0.05 eV/Å, so either may be a shelf and no true minimum.", "top_above_the_reactants_eV": {"covered": {"rev-vdW-DF2": 0.12, "r²SCAN+rVV10": 0.05, "optB88-vdW": 0.22, "RPBE": 0.25, "range": "0.20 eV, 125% of their mean size (0.17 eV without RPBE)"}, "clean": {"rev-vdW-DF2": 0.13, "r²SCAN+rVV10": 0.06, "optB88-vdW": 0.21, "RPBE": 0.19}}, "top_above_the_free_molecule_eV": {"covered": {"rev-vdW-DF2": -0.75, "r²SCAN+rVV10": -1.0, "optB88-vdW": -0.74, "RPBE": 0.62, "range": "1.62 eV, 208% of their mean size (0.26 eV without RPBE)", "signs": "differ, but only by RPBE's"}, "clean": {"rev-vdW-DF2": -0.78, "r²SCAN+rVV10": -1.02, "optB88-vdW": -0.73, "RPBE": 0.24}}, "rise_of_the_top_from_the_clean_face_eV": {"rev-vdW-DF2": 0.03, "r²SCAN+rVV10": 0.02, "optB88-vdW": -0.01, "RPBE": 0.38, "range": "0.39 eV, 355% of their mean size (0.04 eV without RPBE)", "signs": "too near zero to tell"}, "entrance": "PET-MAD pressed the molecule through the layer onto the slab and lifted it off in several ways, and DFT relaxed only the highest point of the lowest one or two, with the height of its centre held and springs that keep its bonds from stretching far, which can raise it. A point whose layer then moved by over 0.8 Å is passed over, so the easiest way in may be lower. It lay 4.0 Å from the slab, and at -0.28 eV against the free molecule in rev-vdW-DF2. So no clear barrier over the gas was seen, but the potential may hide one further in. The layer moved by up to 0.4 Å in that relaxation, so a point further in may lie higher.", "rates": {"about": "By transition-state theory, at kT/h over the highest in free energy of the top and the two sides, with no tunnelling, diffusion or count of equivalent paths. Where two fragments meet, a constant is per site, and is to be multiplied by both coverages. The adsorbate's atoms vibrate harmonically on a rigid slab, with imaginary modes and those under 50 cm⁻¹ raised to that, which understates the entropy of what is loosely bound. They leave out the layer's own vibrations and the entropy of its arrangements. The products apart have no energy here, so no rise to them is counted.", "°C": [200, 300, 400], "forward": {"rev-vdW-DF2_zero_point_change_to_the_top_eV": 0.0, "rev-vdW-DF2_prefactor_over_the_top_at_300_°C_per_s": "1.8e+12", "log10_rate_constant_per_s": {"rev-vdW-DF2": [11.0, 11.3, 11.4], "r²SCAN+rVV10": [11.8, 11.9, 12.0], "optB88-vdW": [10.0, 10.4, 10.6], "RPBE": [9.7, 10.1, 10.5], "range": [2.1, 1.8, 1.5], "range_without_RPBE": [1.8, 1.5, 1.4]}}, "from_the_gas": {"about": "Of an ideal gas that is trapped at every collision, and then either leaves or takes this step, on 15 sites a nm². It assumes a free way to where the path begins, which may be a ready hole in the layer, so the real chance may be orders of magnitude lower.", "collisions_per_site_and_s_at_10_Pa": [9500.0, 8600.0, 8000.0], "log10_chance_per_collision_if_the_way_in_is_free": {"rev-vdW-DF2": [0.0, -0.3, -0.9], "r²SCAN+rVV10": [0.0, 0.0, 0.0], "optB88-vdW": [0.0, -0.3, -0.9], "RPBE": [-13.4, -12.0, -11.1], "range": [13.4, 12.0, 11.1], "range_without_RPBE": [0.0, 0.3, 0.9]}}}, "in_rev-vdW-DF2": {"apart": {"Al(CH3)3*": "Al to 1 Al and 1 Ni; C to 1 Al"}, "along_the_path": {"before": {"eV_against_the_top_on_the_structures_mesh": -0.02, "parting_Al1–C2_Å": 2.33, "bonded": "Al to 2 Al and 2 Ni; C to 1 Ni"}, "top": {"eV_against_the_top_on_the_structures_mesh": 0.0, "parting_Al1–C2_Å": 2.64, "bonded": "Al to 2 Al and 2 Ni; C to 1 Ni"}, "after": {"eV_against_the_top_on_the_structures_mesh": -0.17, "parting_Al1–C2_Å": 3.58, "bonded": "Al to 2 Al and 2 Ni; C to 1 Al and 2 Ni"}}, "at_the_top": {"bonds_to_the_slab_Å": {"Al1–Ni(s)": [2.5, 2.62], "Al1–Al(s)": [2.81, 3.07], "C2–Ni(s)": [2.08]}, "own_bonds_Å": {"Al1–C6": 2.01, "Al1–C10": 1.98}, "bader_charge_e": 0.2, "bader_charges_e": {"Al1": 1.98, "C2": -0.39, "C6": -0.72, "C10": -0.7}, "work_function_eV": {"the_layer_alone": 5.13, "with_it": 4.86}, "wavenumbers_cm-1": "78i 71 99 112 135 144 158 169 200 212 231 266 364 540 572 592 608 633 661 683 707 1171 1179 1213 1363 1388 1392 1399 1405 1415 2845 2878 2908 2925 2938 2970 3010 3022 3028", "to_the_nearest_spectators_Å": ["H8–F(l) 2.38", "Al1–F(l) 3.36"], "structure_Å": "Al1 0.00 0.00 1.96; C2 1.63 2.08 1.83; H3 1.90 3.15 1.88; H4 0.85 2.01 2.62; H5 2.50 1.53 2.21; C6 1.53 -0.93 2.87; H7 2.51 -1.06 2.38; H8 1.19 -1.93 3.19; H9 1.70 -0.33 3.78; C10 -1.34 0.52 3.33; H11 -1.06 1.44 3.86; H12 -2.37 0.62 2.97; H13 -1.33 -0.29 4.08; Al(s) 1.66 -0.94 -0.11; Al(s) -1.74 1.44 -0.12; Ni(s) -0.83 -0.83 -0.24; Ni(s) 0.82 1.52 0.00; F(l) 0.38 -4.13 2.81; F(l) -1.94 -2.52 3.07"}}, "notes": ["In RPBE the reactant lies above the free molecule at this structure, so barriers and rates from that state mean little there."], "run_times": ["a search for a fragment's layers with the learned potential PET-MAD (96 atoms): 1,125 s on 16 vCPUs (AMD EPYC).", "anneals by molecular dynamics, and relaxations with a learned potential, and not DFT (72 atoms): 97 s on one shared H100.", "relaxations with a learned potential, and not DFT (72 atoms): 1 s on one shared H100.", "rev-vdW-DF2 relaxation of a slab in our DFT code, 5 runs (72 atoms): 40 to 128 s each on 16 vCPUs (AMD EPYC).", "rev-vdW-DF2 single point on a slab in our DFT code, with a search for lower electronic states, 3 runs (72 to 85 atoms): 59 to 158 s each on 16 vCPUs (AMD EPYC, Intel Xeon).", "a search for a fragment's poses with the learned potential PET-MAD (77 atoms): 284 s on 16 vCPUs (AMD EPYC).", "a search for a step's saddles with the learned potential PET-MAD, 2 runs (77 to 85 atoms): 509 to 1,283 s each on 16 vCPUs (AMD EPYC, Intel Xeon).", "a search for a fragment's poses among spectators with the learned potential PET-MAD (85 atoms): 749 s on 16 vCPUs (AMD EPYC).", "rev-vdW-DF2 search for a saddle and its ends in our DFT code, with the learned potential PET-MAD choosing the steps (85 atoms): 897 s on 16 vCPUs (Intel Xeon).", "r²SCAN+rVV10 single point on a slab in our DFT code, with a search for lower electronic states, 2 runs (72 to 85 atoms): 70 to 261 s each on 16 vCPUs (AMD EPYC, Intel Xeon).", "optB88-vdW single point on a slab in our DFT code, with a search for lower electronic states, 2 runs (72 to 85 atoms): 28 to 31 s each on 16 vCPUs (AMD EPYC).", "RPBE single point on a slab in our DFT code, with a search for lower electronic states, 2 runs (72 to 85 atoms): 18 to 52 s each on 16 vCPUs (AMD EPYC, Intel Xeon).", "rev-vdW-DF2 force constants of an adsorbate by finite differences in our DFT code, 3 runs (85 atoms): 340 to 671 s each on 16 vCPUs (Intel Xeon)."]}